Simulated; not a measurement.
{"formula": "LiAl3", "space_group": "Pm-3m", "property": "the elastic constants, and the bulk, shear and Young's moduli", "method": {"name": "small strains, starting from the crystal as relaxed in BLYP", "program": "our DFT code", "run_in": "BLYP", "as_run": ["Our DFT code strained the relaxed crystal, in BLYP."], "in_general": "The cell is strained slightly along each independent direction, its atoms are relaxed, and the elastic constants are read from the stresses, in the ground state's own method and magnetic order. The moduli are Hill's means for a dense polycrystal at 0 K. They say how a perfect crystal gives at first, and nothing of when it yields or breaks. Our DFT code, VASP or ABINIT gives the forces and stresses, and our own scripts fit the constants to them. Outside our DFT code they also relax the atoms, and they correct VASP's stress for its cutoff."}, "notes": ["Our DFT code strained the relaxed crystal, in BLYP."], "values": {"bulk_modulus_in_GPa": 51, "shear_modulus_in_GPa": 32, "Young's_modulus_in_GPa": 80}, "structure": {"cell": {"a": 4.084}, "sites": [["Li", "1a", 0, 0, 0], ["Al", "3c", 0, 0.5, 0.5]], "relaxed_in": "BLYP", "starting_structure": "a calculated one from the Materials Project"}, "notes_on_the_results": {"notes": ["Elastic constants in GPa (atoms relaxed under strains of about 2%): C₁₁ = 112, C₁₂ = 20.8, C₄₄ = 25.7.", "A polycrystal, by Hill's mean: bulk modulus 51.2 GPa, shear modulus 32.4 GPa, Young's modulus 80.2 GPa, Poisson's ratio 0.24."]}, "run_times": {"this_calculation": ["Our DFT code, BLYP relaxation in a fixed cell for the elastic constants, 2 runs (4 atoms, 18×18×18 k-mesh, 1 step): 3 to 6 s each on 16 vCPUs."]}}